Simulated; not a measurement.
{"formula": "Ni5SbSe2", "space_group": "I4/mmm", "property": "Mössbauer parameters", "of": {"nucleus": "121Sb"}, "method": {"name": "r²SCAN+rVV10", "program": "dft", "known_error": "In our tests its isomer shifts missed 16 measured ones by 0.5 mm/s on average, and its quadrupole couplings missed 83 measured ones of various elements, three of them Sb's, by 10% in the median."}, "notes": ["The parameters are for atoms at rest. Velocities are for the γ ray of 37.13 keV. The coupling is eQVzz, for the ground level's tabulated quadrupole moment Q of −543 mb (Stone, IAEA, INDC(NDS)-0833, 2021).", "The isomer shift is against InSb, from the density at the nucleus by a straight line that is fitted to the measured shifts of 16 sites. In our tests that line put InSb itself at +0.47 mm/s, and not at zero. How well it ranks similar crystals hasn't been tested.", "Spin–orbit coupling is left out, which can move the gradients at and beside Sb. In our tests it moved some heavy elements' by next to nothing, and Bi's in Bi₂Se₃ by over half."], "caution": "Some of these results are doubtful; see the notes after them.", "structure": {"cell": {"a": 3.705, "c": 17.75}, "sites": [["Ni", "2a", 0, 0, 0], ["Ni", "8g", 0, 0.5, 0.1013], ["Sb", "2b", 0, 0, 0.5], ["Se", "4e", 0, 0, 0.1799]], "relaxed_in": "r²SCAN+rVV10", "starting_structure": "a calculated one from the Alexandria database"}, "values": {"sites": {"Sb": {"isomer_shift_mm_per_s": 3.32, "quadrupole_coupling_mm_per_s": 0.32, "Vzz_1e21_V_per_m2": -0.74, "asymmetry": 0, "Vzz_axis": "along c"}}}, "ground_state": {"method": "r²SCAN+rVV10", "program": "dft", "energy_above_hull_meV_per_atom": 0, "magnetic_order": "none"}, "notes_on_the_results": {"notes": ["At Sb, a coarser mesh of k-points changes the quadrupole coupling by 0.05 mm/s.", "By Löwdin's projections, Sb's valence shell holds 1.59 s and 3.67 p electrons, of which the p orbital along the axis of Vzz holds 1.23 electrons, and the two across it 1.22 each on average. These counts move charge from anions to cations, so they compare only between sites with like neighbours, and to about 0.03 electron. In our tests an imbalance of under 0.2 electron followed the gradient poorly. In a few test crystals an s electron was worth about −19 mm/s of shift, and a p electron +1."]}, "run_times": {"this_property": ["r²SCAN+rVV10 single point with electric field gradients, 2 runs (8 atoms): 10 s (1,600 k-points) and 21 s (3,456 k-points) on 16 vCPUs (AMD EPYC).", "r²SCAN+rVV10 single point (8 atoms, 800 k-points): 27 s on 4 vCPUs (AMD EPYC).", "Together these used 10 vCPU-minutes."]}}